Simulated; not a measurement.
{"formula": "K5RhO4", "space_group": "Pmmn", "property": "magnetic ground state among collinear orders", "method": {"name": "r²SCAN", "program": "dft", "known_error": "On insulators without a U in our tests, it told rightly whether a magnet has a net moment or is an antiferromagnet in 124 of 135, missed measured ordered moments by 0.4 μB on average, and gave an order to 9 of 22 that really have none. Its competing phases and elements may have used any of our builds. Put on one zero, their energies agreed within 0.13 meV per atom in nine of ten, but about one magnetic run in fifty ended in another state."}, "notes": ["The moments are spins alone, and a site's is that within a sphere whose radius is about 0.4 of its atom's shortest bond. That holds only a third to three quarters of a 4d or 5d ion's spin.", "A label such as O1 counts that element's sites, in the structure's order."], "caution": "Some of these results are doubtful; see the notes after them.", "structure": {"origin_choice": 2, "cell": {"a": 8.715, "b": 9.009, "c": 4.557}, "sites": [["K", "2a", 0.25, 0.25, 0.0221], ["K", "8g", 0.0715, 0.5654, 0.7426], ["Rh", "2b", 0.25, 0.75, 0.2385], ["O", "4e", 0.25, 0.5212, 0.2344], ["O", "4f", 0.5305, 0.25, 0.7679]], "relaxed_in": "r²SCAN", "starting_structure": "a calculated one from the Alexandria database"}, "values": {"magnetic_order": "antiferromagnetic", "kind_of_order_is_decided_in_this_method": true, "net_moment_μB_per_formula_unit": 0.0, "site_moments_μB": {"Rh": [1.02, -1.02], "O1": [0.04, -0.04], "O2": [0.26, -0.26]}, "list_of_orders": [{"order": "the ground state's order (spins opposed in all of the Rh–Rh pairs at 4.56 Å and all at 6.63 Å)", "energy_meV_per_magnetic_atom": -1.2}, {"order": "spins opposed in all of the Rh–Rh pairs at 4.56 Å and half at 6.63 Å", "energy_meV_per_magnetic_atom": -0.7}, {"order": "spins opposed in all of the Rh–Rh pairs at 4.56 Å and none at 6.63 Å", "energy_meV_per_magnetic_atom": -0.2}, {"order": "parallel spins", "energy_meV_per_magnetic_atom": 0}]}, "ground_state": {"method": "r²SCAN", "program": "dft", "energy_above_hull_meV_per_atom": 23}, "notes_on_the_results": {"notes": ["By their coarse meshes of k-points, the list's energies can be several meV off.", "Spins are opposed in all of the Rh–Rh pairs at 4.56 Å. The spins form (001) layers 2.2 to 2.4 Å apart, two up and two down.", "This is the lowest state found from seven collinear starts. The list's distances and energies, per Rh, are from rougher runs with fewer k-points, on the structure relaxed from parallel spins. With the full k-points, and relaxed only where that promised a gain, this state lies 1.2 meV per Rh below parallel spins. Relaxing this order promised next to no gain, so its structure is the one to which the parallel start relaxed. The list leaves out further states, from +0.6 up.", "Without a U, the gap in r²SCAN of a compound with moments on an open d shell can be several times too narrow.", "The ground state leaves out spin–orbit coupling, which is strong on Rh, and can change or remove the moments, and with them the order and any gap."]}}